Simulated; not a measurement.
{"formula": "Ba2LaCu2VO8", "space_group": "P4/mmm", "property": "magnetic moments under pressure", "method": {"name": "r²SCAN, from cells of slightly less and more volume with the shape and atoms relaxed, at 0 K", "program": "dft", "known_error": "In our tests of r²SCAN on three strongly magnetic metals, the net moment's fall with pressure was within 12% of the measured one in two of them, but three times too small in YFe₂, and in 29 crystals whose d ln m/d ln V was 1 or more, another meta-GGA found no magnetic order in half, and typically differed by a factor of two in the rest."}, "notes": ["The remaining notes are on the crystal's structure and ground state.", "r²SCAN binds monovalent Cu in oxides too weakly against divalent Cu and the metal, by about 0.1 eV for each Cu atom in our test against measurement. So it makes Cu₂O unstable against CuO and Cu, though the real one is stable.", "Without a U, r²SCAN can turn an insulating oxide or halide with moments into a metal.", "r²SCAN can give a metal moments that are too large, or that the real one lacks, and can choose the wrong order."], "structure": {"cell": {"a": 3.91, "c": 11.822}, "sites": [["Ba", "2g", 0, 0, 0.3194], ["La", "1a", 0, 0, 0], ["Cu", "2h", 0.5, 0.5, 0.1492], ["V", "1d", 0.5, 0.5, 0.5], ["O", "2e", 0, 0.5, 0.5], ["O", "2h", 0.5, 0.5, 0.3466], ["O", "4i", 0, 0.5, 0.1339]], "relaxed_in": "r²SCAN", "starting_structure": "a calculated one from the Open Quantum Materials Database"}, "values": {"log_moment_slope_with_log_volume": 0.6, "hydrostatic_bulk_modulus_GPa": 131}, "ground_state": {"method": "r²SCAN", "program": "dft", "energy_above_hull_meV_per_atom": 86, "magnetic_order": "antiferromagnetic"}, "notes_on_the_results": {"notes": ["With 2% less and more volume (steps of 0.02 in ln V), and the shape and atoms relaxed, in the same magnetic order, the pressure changes by +2.77 and −2.46 GPa, which is a bulk modulus of 131 GPa. Each 1% of volume changes a by 0.23% and c by 0.54%.", "The integral of the spin density's size, which is 0.09 μB per atom, changes by −1.19% when squeezed and by +1.20% when stretched, so d ln m/d ln V is 0.60."]}, "run_times": {"this_property": ["r²SCAN relaxation in a fixed cell, 5 runs (28 atoms, 294 k-points, spin-polarised): from 53 s (2 steps) to 2.7 min (4 steps) on 16 vCPUs, summing to 7.6 min."]}}